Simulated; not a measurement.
{"formula": "FeRhAl2", "space_group": "P4/mmm", "property": "plasma frequency and Fermi velocity", "method": {"name": "r²SCAN", "program": "The DFT code and BoltzTraP2 26.3.1", "known_error": "In our tests on 28 metals, its plasma frequencies missed the measured ones by 13% in the median and were mostly too high, most of all in the magnets Fe and FeSn, at 1.7 and 2.6 times the measured."}, "notes": ["BoltzTraP2 interpolated the bands from 450 irreducible k-points. The sums over the Fermi surface are at 300 K, without spin–orbit coupling. The plasma frequency is Drude's, unscreened. All electrons are taken to have one mean free path λ, which isn't calculated. Correlations that make electrons heavier are left out.", "These are the figures of the magnetic order that is given, and can change much with that order.", "The remaining notes are on the crystal's structure and ground state.", "r²SCAN puts the magnetic metals Cr, Fe and Co too low in energy beside many of their compounds, so one that has been made can seem unstable, most of all where that element is among its competing phases.", "r²SCAN can give a metal moments that are too large, or that the real one lacks, and can choose the wrong order."], "values": {"plasma_frequency_eV": 2.91, "rms_fermi_velocity_1e5_m_per_s": 4.99, "resistivity_times_mean_free_path_1e-16_ohm_m2": 30.4, "lowest_plasma_frequency_eV": 2.7, "highest_plasma_frequency_eV": 3.3, "resistivity_times_mean_free_path_along_best_axis_1e-16_ohm_m2": 25.2, "resistivity_times_mean_free_path_along_worst_axis_1e-16_ohm_m2": 33.9}, "structure": {"cell": {"a": 2.884, "c": 6.221}, "sites": [["Fe", "1a", 0, 0, 0], ["Rh", "1b", 0, 0, 0.5], ["Al", "2h", 0.5, 0.5, 0.2508]], "relaxed_in": "r²SCAN", "starting_structure": "a calculated one from the Alexandria database"}, "ground_state": {"method": "r²SCAN", "program": "dft", "energy_above_hull_meV_per_atom": 35, "magnetic_order": "antiferromagnetic"}, "notes_on_the_results": {"notes": ["The plasma frequency is 2.70 eV in the ab plane and 3.30 along c, with a root mean square of 2.91. On their own k-mesh, these sums have 0.17 states per eV and atom at the Fermi level.", "The resistivity times λ is 33.9 × 10⁻¹⁶ Ω m² in the ab plane and 25.2 along c, with a harmonic mean of 30.4."]}, "run_times": {"this_property": ["r²SCAN single point with band energies, 5 runs (8 atoms, 810 k-points, spin-polarised): from 8 s (bands at 75 k-points) to 16 s (bands at 320 k-points) on 16 vCPUs (AMD EPYC), summing to 56 s.", "BoltzTraP2, band interpolation and Boltzmann transport, 3 runs (8 atoms, 12 bands): from 6 s (75 irreducible k-points) to 9 s (450 irreducible k-points) on 4 vCPUs (AMD EPYC), summing to 21 s.", "Together these used 16 vCPU-minutes."]}}